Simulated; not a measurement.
{"formula": "C6H10Cu4I4N8S2", "space_group": "P-1", "property": "relaxed structure and formation energy", "method": {"name": "r²SCAN+rVV10", "program": "dft", "known_error": "On molecular and organic crystals with hydrogen in our tests, none with a Hubbard U, it put 14 formation energies 0.1 eV per atom below their measured enthalpies, and made volumes 5% too small, on average. Its competing phases and elements may have used one too. Put on one zero, their energies agreed within 0.13 meV per atom in nine of ten, but about one magnetic run in fifty ended in another state."}, "notes": ["The values with spin–orbit coupling rest on a further run, with no atom moved. All the others leave it out.", "The hull is built from a list of measured and predicted phases of these elements, in the same method. Most of those were relaxed by a learned potential and then loosely by DFT, which in a few left the potential's cell as it was.", "In our tests the cohesive energies of 22 transition metals missed by 0.4 eV per atom on average, and a compound carries its elements' errors in proportion.", "The formation energy leaves out zero-point energy, which matters with so much hydrogen.", "An organic compound can lie far above the hull and still keep, since its bonds change only over high barriers.", "The groups are judged by their atoms' distances, and leave out bonds to metals.", "A label such as Cu1 counts that element's sites, in the structure's order.", "The formation energy is relative to fcc Cu, graphite, N₂ molecules, H₂ molecules, orthorhombic S₈ and solid I₂.", "Our list of phases has no other structure of this formula, so none was compared.", "r²SCAN binds monovalent Cu in halides too weakly against divalent Cu and the metal, by 0.3 to 0.5 eV for each Cu atom in our tests against measurement. So it makes the real CuCl, CuBr and CuI unstable, and halides with less Cu too stable.", "r²SCAN+rVV10 puts Cu's and Ag's filled d levels too high, so such a compound's gap is typically 0.6 to 1.1 eV too narrow, and can close."], "structure": {"cell": {"a": 7.854, "b": 8.137, "c": 9.02, "alpha": 111.48, "beta": 98.59, "gamma": 107.79}, "sites": [["Cu", "2i", 0.0302, 0.3476, 0.4561], ["Cu", "2i", 0.3758, 0.5871, 0.526], ["C", "2i", 0.0419, 0.9909, 0.076], ["C", "2i", 0.2677, 0.0414, 0.8169], ["C", "2i", 0.4184, 0.6919, 0.0044], ["N", "2i", 0.2149, 0.8605, 0.7051], ["N", "2i", 0.3738, 0.8284, 0.7012], ["N", "2i", 0.456, 0.1147, 0.8769], ["N", "2i", 0.4803, 0.0189, 0.1975], ["H", "2i", 0.1125, 0.129, 0.1857], ["H", "2i", 0.1425, 0.9238, 0.0563], ["H", "2i", 0.2863, 0.6948, 0.9508], ["H", "2i", 0.3935, 0.5997, 0.0681], ["H", "2i", 0.4816, 0.6399, 0.9067], ["S", "2i", 0.1329, 0.1722, 0.8758], ["I", "2i", 0.1046, 0.5512, 0.2808], ["I", "2i", 0.3134, 0.2676, 0.5488]], "relaxed_in": "r²SCAN+rVV10", "before_relaxation": {"source": "a measured one from the Crystallography Open Database", "space_group": "P-1", "cell": {"a": 7.97, "b": 8.349, "c": 8.963, "alpha": 111.09, "beta": 98.83, "gamma": 107.63}, "sites": [["Cu", "2i", 0.0289, 0.345, 0.4597], ["Cu", "2i", 0.3752, 0.5928, 0.5212], ["C", "2i", 0.0406, 0.9919, 0.0777], ["C", "2i", 0.2662, 0.0417, 0.8144], ["C", "2i", 0.4233, 0.6956, 0.0085], ["N", "2i", 0.2143, 0.8658, 0.7037], ["N", "2i", 0.3731, 0.8358, 0.6995], ["N", "2i", 0.4515, 0.1151, 0.8739], ["N", "2i", 0.4842, 0.0161, 0.2015], ["H", "2i", 0.0943, 0.1167, 0.1737], ["H", "2i", 0.1414, 0.9476, 0.0612], ["H", "2i", 0.3061, 0.6968, 0.9575], ["H", "2i", 0.4015, 0.6168, 0.0682], ["H", "2i", 0.4782, 0.6459, 0.921], ["S", "2i", 0.1301, 0.1675, 0.8732], ["I", "2i", 0.0957, 0.5395, 0.2758], ["I", "2i", 0.3197, 0.2851, 0.5588]]}}, "values": {"formation_energy_eV_per_atom": 0.003, "energy_above_hull_meV_per_atom": 287, "cohesive_energy_eV_per_atom": 4.01, "band_gap_eV": 1.9, "gap_is_direct": false, "least_direct_gap_eV": 1.92, "density_g_per_cm3": 3.47, "volume_Å3_per_atom": 14.35, "magnetic_order": "none", "formation_energy_with_spin_orbit_eV_per_atom": 0.007, "band_gap_with_spin_orbit_eV": 1.85, "least_direct_gap_with_spin_orbit_eV": 1.87, "covalent_groups_of_non_metals_per_formula_unit": {"C6H10N8S2": 1}, "dimensions_of_bonding": 2, "is_polar": false, "nearest_neighbours_Å": {"C–H": 1.09, "N–N": 1.3, "C–N": 1.33, "C–S": 1.73, "Cu–N": 2.01, "Cu–I": 2.59}, "neighbours": {"Cu1 and Cu2": "1 N at 2.01 to 2.03 Å, 2 Cu at 2.53 to 2.74 Å and 3 I at 2.59 to 2.70 Å [CuNI₃, with angles of 95 to 125°]", "C1": "2 H at 1.09 Å (108° apart), 1 C at 1.51 Å and 1 S at 1.82 Å (C–C–S 112°)", "C2": "2 N at 1.33 and 1.35 Å (107° apart) and 1 S at 1.73 Å", "C3": "3 H at 1.09 Å and 1 N at 1.45 Å", "N1": "1 C at 1.33 Å, 1 N at 1.35 Å (C–N–N 106°) and 1 Cu at 2.01 Å", "N2": "2 N at 1.30 and 1.35 Å (111° apart) and 1 Cu at 2.03 Å", "N3": "1 N at 1.33 Å and 2 C at 1.35 and 1.45 Å", "N4": "2 N at 1.30 and 1.33 Å (106° apart)", "H1, H2, H3, H4 and H5": "1 C at 1.09 Å", "S": "2 C at 1.73 and 1.82 Å (100° apart)", "I1": "3 Cu (1 at 2.68, 1 at 2.69 and 1 at 2.70 Å)", "I2": "3 Cu (1 at 2.59, 1 at 2.61 and 1 at 2.67 Å)"}, "lowest_mixture_of_other_formulas": [{"formula": "NH4I", "space_group": "P4/nmm", "share_of_atoms": 0.441, "formation_energy_eV_per_atom": -0.499, "structure_is_from": "the Materials Project"}, {"formula": "C", "share_of_atoms": 0.176}, {"formula": "N2", "space_group": "P4_2/mnm", "share_of_atoms": 0.162, "formation_energy_eV_per_atom": -0.047, "structure_is_from": "the Materials Project"}, {"formula": "Cu3S2", "space_group": "P-42_1m", "share_of_atoms": 0.129, "formation_energy_eV_per_atom": -0.267, "structure_is_by_analogy": true}, {"formula": "Cu3I4", "space_group": "P-43m", "share_of_atoms": 0.077, "formation_energy_eV_per_atom": -0.217, "structure_is_from": "OQMD"}, {"formula": "CuS", "space_group": "R-3m", "share_of_atoms": 0.015, "formation_energy_eV_per_atom": -0.291, "structure_is_from": "our own calculations"}], "energy_above_that_mixture_meV_per_atom": 287}, "measured": ["Measured at 100 K: a = 7.970 Å, b = 8.349 Å, c = 8.963 Å, α = 111.09°, β = 98.83° and γ = 107.63° (Gomez et al., Dalton Transactions, 2023; COD 7713480). The relaxed volume is 3.7% smaller. In the measured cell, the relaxed fractional coordinates put every atom but H within 0.13 Å of its measured place, and every H within 0.20 Å. A measured place of H is often rough, above all where it was found with X-rays, which hardly see H and put it too near the atom that it is bonded to.", "Measured: volume 14.90 Å³/atom (100 K, diffraction)."], "notes_on_the_results": {"notes": ["DFT reaches this structure both by itself and after a learned potential has taken the relaxation's first steps. No distortion of lower symmetry was looked for, except any that an order of spins or orbitals brings, so the crystal may be unstable against one.", "Through its 1 N and 3 I, each Cu shares edges with 2 Cu, and corners with 2 Cu (Cu–I–Cu 78 to 117°). That count leaves out C and S.", "The strongest bonds, judged by their lengths, form layers, and the shortest contact between those is H–H at 2.50 Å. Between atoms other than H it is C–I at 3.53 Å.", "The CuS in the mixture lies 8 meV per atom below a measured form, which is in space group P6_3/mmc (COD 9009723).", "The relaxed crystal is itself among the listed phases, and the Materials Project or the COD lists a sample in its space group.", "No moments survive from a start with parallel spins.", "The band gap is indirect, from the zone-boundary point k = (0, 0, 0.5) to the zone-boundary point k = (0.5, 0, −0.5). The least direct gap lies at the zone-boundary point k = (0, 0, 0.5). Here k is in the reciprocal axes of the conventional cell."]}, "run_times": {"relaxation_and_ground_state": ["The learned potential PET-MAD, first guess at the structure, which DFT may not use (34 atoms): 24 s on 4 vCPUs (AMD EPYC).", "r²SCAN+rVV10 single point, 3 runs (34 atoms): from 9 s (18 k-points) to 17 s (3×3×3 k-mesh, spin-polarised) on 16 vCPUs (AMD EPYC), summing to 40 s.", "r²SCAN+rVV10 relaxation, 4 runs (34 atoms): from 14 s (3×3×3 k-mesh, 2 steps) to 43 s (3×3×3 k-mesh, 15 steps) on 16 vCPUs (AMD EPYC), summing to 1.8 min.", "r²SCAN+rVV10 single point with band energies, 3 runs (34 atoms, 3×3×3 k-mesh): from 11 s (bands at 15 k-points) to 26 s (bands at 106 k-points) on 16 vCPUs (AMD EPYC), summing to 54 s.", "r²SCAN+rVV10+SOC single point with band energies (34 atoms, 18 k-points, bands at 12 k-points): 28 s on 16 vCPUs (AMD EPYC).", "Together these used 63 vCPU-minutes."]}}